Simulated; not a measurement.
{"formula": "Bi2CuSbO6", "space_group": "P2_1/c", "property": "point defect", "of": {"defect": "Sn on Bi's site"}, "method": {"name": "r²SCAN supercell at one k-point, searched from several starting structures in PBEsol, relaxed in VASP, given its energies by single points in our DFT code, corrected for its size, and set against HSE06's band edges", "program": "VASP 6.6.1 for the supercells' structures, with our DFT code for their energies, our DFT code for the band edges and the permittivity, and pydefect 0.10.1 for the correction", "known_error": "Twenty donors' levels were 0.15 eV from measured ones on average, but the seven deeper than 0.1 eV were 0.4 off and the worst 1.4; formation energies were 0.5 eV off for Schottky and Frenkel pairs, nearly all in halides, and a like calculation of neutral oxygen vacancies was 0.8 eV off. All those tests but the oxygen vacancies' had VASP's energies for the supercells, and not our DFT code's. The cells weren't relaxed again in our DFT code, which would usually change the energies only slightly. A capture's relaxation and emission peak are more sensitive to that."}, "notes": ["Charges from +3 to −1 were calculated, in a supercell of 80 atoms whose images lie 11.1 Å apart. There, at one mean-value k-point, away from Γ, VASP relaxed 14 defect structures with PBEsol, and then, with r²SCAN, the best at each charge that the defect held. A relaxation stops, often at its first step in the second functional, once it is predicted to gain under 4 meV more in the first or 8 meV in the second, and that gain is counted. One that runs out of steps may have up to 50 meV left. The size correction (after Kumagai and Oba) uses a static permittivity of 26 to 196 by axis.", "Only the nearest neighbours are listed, so longer bonds may be left out. In such a compound of Bi, HSE06's gap may be too wide as well as too narrow, and the levels' depths err with it. The edges' error also passes into the formation energies of charged states, and of those with a shallow or localised carrier.", "The remaining notes are on the crystal's structure and ground state.", "r²SCAN binds monovalent Cu in oxides too weakly against divalent Cu and the metal, by about 0.1 eV for each Cu atom in our test against measurement. So it makes Cu₂O unstable against CuO and Cu, though the real one is stable.", "r²SCAN puts Cu's and Ag's filled d levels too high, so such a compound's gap is typically 0.8 to 1.5 eV too narrow, and can close.", "With spin–orbit coupling a gap in r²SCAN is usually too narrow, so it needn't be nearer the real one than the gap without."], "caution": "Some of these results are doubtful; see the notes after them.", "values": {"host_band_gap_eV": 2.88, "stable_charges": [1, -1], "transition_levels": [{"charges": "+1/-1", "above_valence_band_eV": 1.49, "below_conduction_band_eV": 1.39}], "formation_energy_with_fermi_level_at_valence_band_top_eV": {"+1": 0.2, "0": 2.01, "-1": 3.18}, "formation_energy_with_fermi_level_in_mid_gap_eV": 1.64, "growth_for_these_energies": {"favours_the_defect": "most", "chemical_potentials_from_elements_at_0_K_eV": {"Sn": -2.6, "Bi": -0.98}, "in_equilibrium_with": ["the phases into which the crystal would decompose, in its place", "elemental Cu", "solid Bi₂CuO₄ from the Materials Project", "solid CuO from the Materials Project", "solid Bi₂Sn₂O₇ from OQMD"]}, "capture_of_a_carrier": {"charge_before": 0, "captures": "electron", "zero_phonon_line_eV": 1.71, "relaxation_energy_eV": 0.9, "mean_phonon_energy_meV": 44, "huang_rhys_factor": null, "classical_barrier_to_nonradiative_capture_eV": 0.18, "emission_peak_if_radiative_eV": 0.8, "emission_width_at_300_K_eV": 0.56}}, "structure": {"cell": {"a": 5.828, "b": 6.482, "c": 9.003, "beta": 126.53}, "sites": [["Bi", "4e", 0.257, 0.0576, 0.756], ["Cu", "2a", 0, 0, 0], ["Sb", "2d", 0.5, 0, 0.5], ["O", "4e", 0.1549, 0.1194, 0.4582], ["O", "4e", 0.3316, 0.7179, 0.4405], ["O", "4e", 0.362, 0.0478, 0.2347]], "relaxed_in": "r²SCAN", "starting_structure": "a calculated one from the Alexandria database"}, "ground_state": {"method": "r²SCAN", "program": "our DFT code", "energy_above_hull_meV_per_atom": 99, "magnetic_order": "none"}, "notes_on_the_results": {"notes": ["Aligned by the mean electrostatic potential, HSE06's valence-band top lies 0.93 eV below r²SCAN's, and its conduction-band bottom 0.17 eV above r²SCAN's, whose gap is 1.78 eV with the supercell's settings. These values leave out spin–orbit coupling, which narrows the ground state's gap by 0.37 eV. Unless it is said below, a deep level stays put while those edges move, so its depth changes by that edge's shift.", "The formation energies and levels are from single points in our DFT code with r²SCAN, at the same k-point, on the structures that VASP relaxed: the perfect cell's and the defect's at charges of +1, 0 and −1. The elements' energies are our DFT code's too, as the chemical potentials are. The structures, the spins, the orbitals that decide which states count and the relaxation that follows a capture are VASP's. So are r²SCAN's own gap and band edges above, and the energy by which the perfect crystal traps a carrier, which therefore compares only roughly with the energies here.", "The level (+1/−1) takes more than one electron at once (negative U), and there the charge 0 lies 0.32 eV higher.", "At a charge of −1, it has 4 O at 2.20 to 2.53 Å, where Bi had 6 O at 2.28 to 2.66 Å (of which 2 O are now 2.90 to 2.93 Å away). At a charge of +1, it has 6 O at 2.06 to 2.32 Å, where Bi had 6 O at 2.28 to 2.66 Å, and lies 0.3 Å off the site.", "These energies put the crystal 99 meV per atom above its competing phases of other formulas, so it is taken as level with them, which narrows the chemical potentials' range or fixes them.", "At a charge of 0 the defect can capture an electron from the conduction-band bottom, which frees 1.71 eV. The atoms then move, by 6.4 amu^½ Å in mass-weighted distance, and give 0.90 eV to phonons, so the emission peaks at 0.80 eV. Of that relaxation, 0.27 eV is the correction for the cell's size, mostly for the ions' polarisation beyond it. The motion and its forces are only those within the cell. By the forces that set off that motion, the phonons' mean energy is 44 meV, and so the Huang–Rhys factor is 20. That makes the band 0.47 eV wide at half its height in the cold, and 0.56 eV at 300 K. The two states' parabolas cross 0.18 eV up, which is the classical barrier to capture without light. Any error in HSE06's gap passes into these energies. This capture is at the level (0/−1), 1.17 eV above the valence-band top and 1.71 eV below the conduction-band bottom. That isn't among the levels above, since the state at a charge of 0 misses being stable by 0.32 eV where it comes nearest. In that state, with one unpaired electron and 33% of the atoms' spin on one Sn, it has 6 O at 2.15 to 2.75 Å, where Bi had 6 O at 2.28 to 2.66 Å. Stiff modes rule the phonons' mean energy, and far softer ones the atoms' motion, so that Huang–Rhys factor can't be trusted. The electron is taken from its band's edge, though by this method it first traps itself in this crystal, by 0.39 eV, which would lower the zero-phonon line by as much. In our tests in GaN, this method's emission peaks were 0.15 to 0.9 eV too low.", "O₂ is taken as no richer than at 1000 K and 1 bar, and all else is at 0 K. No growth is in equilibrium with so unstable a crystal. Its own atoms' chemical potentials are on average 0.10 eV higher than those that are used, and one element's may be many times that, which would shift the formation energies, but not the levels."]}, "run_times": {"this_property": ["Our DFT code, r²SCAN single point (20 atoms, 36 k-points): 15 s on 4 vCPUs (AMD EPYC).", "Our DFT code, HSE06 single point with band energies (20 atoms, 36 k-points, bands at 4 k-points): 81 s on 16 vCPUs (AMD EPYC).", "Our DFT code, r²SCAN single point with band energies (20 atoms, 80 k-points, bands at 4 k-points): 35 s on 4 vCPUs (Intel Xeon).", "Our DFT code, r²SCAN DFPT Γ-point phonons, permittivity and Born charges with their ground state (20 atoms, 54 k-points, further k-points of its own for the field's response): 2.1 min on 16 vCPUs (Intel Xeon).", "Our DFT code, r²SCAN DFPT Γ-point phonons with their ground state (20 atoms, 224 k-points): 2.3 min on 16 vCPUs (AMD EPYC).", "pydefect, finite-size charge corrections, 15 runs: 2 to 4 s each on 4 vCPUs, summing to 42 s.", "Our DFT code, r²SCAN single point, 4 runs (80 atoms, 1 k-point): from 26 s to 80 s (spin-polarised) on 4 vCPUs (Intel Xeon), summing to 3.2 min.", "Its runs, timed or not, include those on the perfect crystal, and any on an element, but not those behind its hull of competing phases."]}}